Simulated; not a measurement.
{"formula": "Li2Cu5Si4O14", "space_group": "P-1", "property": "magnetic ground state among collinear orders", "method": {"name": "r²SCAN+U (U = 3 eV on Cu)", "program": "dft", "known_error": "It can choose the wrong order, or give one to a crystal that really has none, and on three antiferromagnets of divalent Cu in our tests, r²SCAN with a U made the strongest coupling 1.3 to 1.9 times the measured one. Its competing phases and elements may have used one too. Put on one zero, their energies agreed within 0.13 meV per atom in nine of ten, but about one magnetic run in fifty ended in another state."}, "notes": ["The moments are spins alone, and a site's is that within a sphere whose radius is about 0.4 of its atom's shortest bond.", "A label such as Cu1 counts that element's sites, in the structure's order.", "In our tests on ten oxides and oxychlorides of divalent Cu, the gap in r²SCAN with a U missed measured ones by 0.4 eV on average, and was from 1.0 too narrow to 0.4 too wide."], "caution": "Some of these results are doubtful; see the notes after them.", "values": {"magnetic_order": "antiferromagnetic", "kind_of_order_is_decided_in_this_method": true, "net_moment_μB_per_formula_unit": 0.0, "site_moments_μB": {"Cu1": [0.72, -0.72], "Cu2": [0.72, -0.72], "Cu3": [0.73, -0.73], "O2": [0.05, -0.05], "O3": [0.1, -0.1], "O4": [0.06, -0.06], "O6": [0.1, -0.1]}, "list_of_orders": [{"order": "the ground state's order (spins opposed in none of the Cu2–Cu2 pairs at 2.93 Å, all of the Cu1–Cu3 pairs at 3.00 Å, all of the Cu2–Cu3 pairs at 3.24 Å and all of the Cu3–Cu3 pairs at 3.30 Å)", "energy_meV_per_magnetic_atom": -6.1}, {"order": "spins opposed in none of the Cu2–Cu2 pairs at 2.93 Å, all of the Cu1–Cu3 pairs at 3.00 Å, none of the Cu2–Cu3 pairs at 3.24 Å and all of the Cu3–Cu3 pairs at 3.30 Å", "energy_meV_per_magnetic_atom": -4.9}, {"order": "spins opposed in none of the Cu2–Cu2 pairs at 2.93 Å, all of the Cu1–Cu3 pairs at 3.00 Å, all of the Cu2–Cu3 pairs at 3.24 Å and none of the Cu3–Cu3 pairs at 3.30 Å", "energy_meV_per_magnetic_atom": -4.9}, {"order": "spins opposed in all of the Cu2–Cu2 pairs at 2.93 Å, all of the Cu1–Cu3 pairs at 3.00 Å, all of the Cu2–Cu3 pairs at 3.24 Å and none of the Cu3–Cu3 pairs at 3.30 Å", "energy_meV_per_magnetic_atom": -3.5}, {"order": "parallel spins", "energy_meV_per_magnetic_atom": 0}]}, "structure": {"cell": {"a": 5.442, "b": 7.402, "c": 7.756, "alpha": 114.7, "beta": 90.5, "gamma": 105.95}, "sites": [["Li", "2i", 0.234, 0.1094, 0.4495], ["Cu", "1a", 0, 0, 0], ["Cu", "2i", 0.0804, 0.3876, 0.8153], ["Cu", "2i", 0.3371, 0.4222, 0.2885], ["Si", "2i", 0.2012, 0.7853, 0.5987], ["Si", "2i", 0.4975, 0.2269, 0.8595], ["O", "2i", 0.031, 0.1852, 0.2668], ["O", "2i", 0.1072, 0.8239, 0.4215], ["O", "2i", 0.2075, 0.6516, 0.038], ["O", "2i", 0.2911, 0.5822, 0.5483], ["O", "2i", 0.3028, 0.2276, 0.0177], ["O", "2i", 0.4106, 0.3351, 0.732], ["O", "2i", 0.4662, 0.9821, 0.7184]], "relaxed_in": "r²SCAN+U (U = 3 eV on Cu)", "starting_structure": "a measured one from the Crystallography Open Database"}, "ground_state": {"method": "r²SCAN+U", "program": "dft", "energy_above_hull_meV_per_atom": 22}, "notes_on_the_results": {"notes": ["By their coarse meshes of k-points, the list's energies can be several meV off.", "Spins are parallel out to 2.93 Å, and opposed in all of the Cu1–Cu3 pairs at 3.01 Å and in all of the Cu2–Cu3 pairs at 3.24 Å. The spins form alternating (100) layers, 1.7 Å apart.", "This is the lowest state found from 38 collinear starts. The list's distances and energies, per Cu, are from rougher runs with fewer k-points, on the structure relaxed from parallel spins. With the two compared states relaxed and with the full k-points, this state lies 6.4 meV per Cu below parallel spins. The list leaves out further states, from −3.8 up.", "The electrons with a U may settle in several states, and this is the lowest that a search found in this cell."]}}